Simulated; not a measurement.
{"material": "GaN with Y on 8.33% of the cation sites, as a (0001) film at +3% biaxial strain", "series": ["GaN with 4 X on cation sites, in a cell of 48 formula units, as a film at +3% strain: the element X changes", "Wurtzites with 4 Y on cation sites, in a cell of 48 formula units, as a film at +3% strain: the host changes", "GaN with 4 Y on cation sites, in a cell of 48 formula units, as a film: the strain changes", "GaN with n Y on cation sites, in a cell of 48 formula units, as a film at +3% strain: the number n changes"], "method": "Plane-wave PAW DFT in our DFT code, with static nuclei, in a neutral periodic cell of 48 formula units, Ga44Y4N48. Structures were searched with the learned potential PET-MAD, which also proposed the steps, and relaxed on r²SCAN+rVV10's forces at the k-point (¼, ¼, ¼). Values in r²SCAN, PBEsol and LDA are each relaxed again in that functional, on its own lattice, and HSE06's are single points on the r²SCAN+rVV10 structures. Energies, gaps and charges are taken on four k-points that include Γ, after a search for lower electronic states, which also tries spin in the main method, and in the others if the gap is narrow. A gap is between the last filled and the first empty level there, a defect's included. The smooth cutoff is centred at 570 eV, or 510 eV in HSE06. The film is a bulk cell with no surfaces, whose plane is held at this strain from the same composition's stress-free wurtzite phase (positive is tensile). Its height is free. The cations are in one fixed quasi-random arrangement. Coordinations are Hoppe's effective ones, with their weighted bond lengths. The dopants' and vacancies' sites aren't searched again in the reversed state, so it can differ in energy. Uniform reversal is a climbing elastic band on which the columns of atoms along c are held in step. The atoms are otherwise free. A barrier is its top over the starting state. That top wasn't tested for a second unstable direction, so a lower way may lie beside it. The polarisation is half the charge that a reversal moves along c, by Berry phases. Those phases, and the images' and the reversed state's energies, are at (¼, ¼, ¼). The steepest slope is the field along c at which the band's own path would run downhill throughout. Nothing is relaxed in a field, so it only estimates the intrinsic coercive field. Real films switch by nuclei and moving walls, at lower fields. The free path holds no atoms, and its barrier depends on the cell's size. It was searched with PET-MAD, on which its way between the saddles rests. The other methods have only the saddle that is highest in the main one.", "known_errors": ["The checks against measurements give mean differences, for r²SCAN+rVV10 unless another method is named. Our marks were set beforehand. A value's is in brackets, and changes between compositions or stresses have to be within 50% of their size, with 80% going the right way.", "The polarisation, against the remanent one of AlScN, AlBN, AlYN, AlGdN, GaScN and ZnMgO films: 7% off on 15 values (mark 10%); the changes are 37% off; 6 of 6 go the right way. This met our marks.", "The steepest slope of a uniform reversal's energy against its polarisation, in stress-free cells, against alloy films' coercive fields: 4.0 times as large on 9 values (mark 50%). This missed our marks. In clamped AlScN it's 6 times. Films switch by nuclei and moving walls.", "That slope's relative changes, against those of coercive fields: the changes are 39% off; 12 of 14 go the right way. This met our marks.", "Barriers have no measured values. Other dopants weren't checked, nor the effects of vacancies.", "VASP's r²SCAN+rVV10 differs by 1% on 6 barriers (of 228 meV per formula unit on average).", "In undoped crystals, on 24 barriers (of 409 meV per formula unit on average), the differences from the RPA are 3% for r²SCAN+rVV10, 4% for r²SCAN, 8% for PBEsol, 4% for LDA and 2% for HSE06.", "The free path is searched twice, the second time harder, and the lower sound one is kept. ", "Our DFT code warns that the Berry phases' mesh is coarse, but 2×2×4 k-points changed 7 polarisations by 0.2% at most.", "Another quasi-random arrangement of the dopants changed 12 uniform barriers by 4% on average, and 19 meV per formula unit at most."], "starting_state": {"r²SCAN+rVV10": {"a_A": 3.329, "c_A": 5.111, "c_over_a": 1.535, "mean_u": 0.3883, "least_and_most_buckling_of_a_column_A": [0.41, 0.61], "volume_per_cation_site_A3": 24.52, "by_element": {"Ga": {"coordination": 4.0, "bond_A": 1.98, "bader_charge_e": 1.64}, "Y": {"coordination": 4.1, "bond_A": 2.24, "bader_charge_e": 2.02}, "N": {"coordination": 3.9, "bond_A": 1.989, "bader_charge_e": -1.67}}, "mean_stress_in_the_plane_GPa": 10.5}, "gap_eV": {"r²SCAN+rVV10": 1.91, "HSE06": 2.76}}, "uniform_reversal": {"by the layered hexagonal structure": {"motion": "Each buckled layer flattens, and buckles the other way.", "barrier_meV_per_formula_unit": {"r²SCAN+rVV10": 373.6, "r²SCAN": 376.9, "PBEsol": 352.0, "LDA": 366.9, "HSE06": 381.6}, "polarisation_uC_per_cm2": {"r²SCAN+rVV10": 115.2, "r²SCAN": 115.0, "PBEsol": 115.0, "LDA": 117.0}, "steepest_slope_as_a_field_there_and_back_MV_per_cm": {"r²SCAN+rVV10": [31.0, 31.0], "r²SCAN": [31.3, 31.3], "PBEsol": [29.2, 29.2], "LDA": [30.8, 30.8]}, "reversed_state's_energy_meV_per_formula_unit": {"r²SCAN+rVV10": 0.4, "r²SCAN": 0.4, "PBEsol": 0.3, "LDA": 0.3}, "r²SCAN+rVV10": {"anions'_mean_travel_against_the_cations_A": 1.142, "effective_charge_of_an_anion_over_that_travel_e": -3.09, "images": {"charge_switched_uC_per_cm2": [0.0, 6.3, 18.0, 37.4, 62.5, 88.7, 115.2, 140.1, 165.7, 190.8, 211.4, 223.8, 230.4], "energy_meV_per_formula_unit": [0.0, 14.1, 58.0, 144.2, 257.8, 343.3, 374.1, 346.9, 267.0, 154.8, 62.0, 15.1, 0.4], "largest_force_left_eV_per_A": 0.03}}, "top": {"r²SCAN+rVV10": {"a_A": 3.329, "c_A": 4.792, "c_over_a": 1.44, "mean_u": 0.5, "least_and_most_buckling_of_a_column_A": [-0.01, 0.0], "volume_per_cation_site_A3": 22.99, "by_element": {"Ga": {"coordination": 3.4, "bond_A": 1.923, "bader_charge_e": 1.69}, "Y": {"coordination": 4.5, "bond_A": 2.213, "bader_charge_e": 2.0}, "N": {"coordination": 3.3, "bond_A": 1.932, "bader_charge_e": -1.71}}, "mean_stress_in_the_plane_GPa": -4.0}, "gap_eV": {"r²SCAN+rVV10": 1.85, "HSE06": 2.66}}}}, "lowest_free_path_found": {"search": "PET-MAD relaxed 10 paths, towards 1 reversed state. The one that was kept, by its r²SCAN+rVV10 top, began as the route by the layered hexagonal structure, taken by single columns. It has 21 high summits in PET-MAD, of which r²SCAN+rVV10 refined 1.", "barrier_meV_per_formula_unit": {"r²SCAN+rVV10": 87.0, "r²SCAN": 82.8, "PBEsol": 81.8, "LDA": 86.9, "HSE06": 81.6}, "r²SCAN+rVV10": {"barrier_eV_per_cell": 4.18, "barrier_over_the_lowest_uniform_one": 0.23, "columns_at_the_top": {"under a fifth of the way": 16, "on their way": 1, "over four fifths of the way": 7}}, "top": {"r²SCAN+rVV10": {"a_A": 3.329, "c_A": 5.159, "c_over_a": 1.55, "mean_u": 0.4601, "least_and_most_buckling_of_a_column_A": [-0.63, 0.63], "volume_per_cation_site_A3": 24.75, "by_element": {"Ga": {"coordination": 3.9, "bond_A": 1.971, "bader_charge_e": 1.65}, "Y": {"coordination": 4.2, "bond_A": 2.25, "bader_charge_e": 2.03}, "N": {"coordination": 3.8, "bond_A": 1.98, "bader_charge_e": -1.68}}, "mean_stress_in_the_plane_GPa": 8.6}, "gap_eV": {"r²SCAN+rVV10": 1.77, "HSE06": 2.61}}}, "changes": {"from": "GaN with Y on 8.33% of the cation sites, as a (0001) film at 0% biaxial strain", "the barrier to uniform reversal by the layered hexagonal structure, in meV per formula unit": {"r²SCAN+rVV10": -134.3, "r²SCAN": -122.3, "PBEsol": -129.0, "LDA": -139.0, "HSE06": -124.0, "methods_agree_on_the_sign": "yes"}, "the barrier on the lowest free path found, in meV per formula unit": {"r²SCAN+rVV10": -14.9, "r²SCAN": -12.8, "PBEsol": -14.0, "LDA": -16.0, "HSE06": -11.5, "methods_agree_on_the_sign": "yes"}, "the polarisation that reverses by the layered hexagonal structure, in μC/cm²": {"r²SCAN+rVV10": -12.0, "r²SCAN": -11.6, "PBEsol": -12.0, "LDA": -12.5, "methods_agree_on_the_sign": "yes"}}, "r²SCAN+rVV10_structure_at_the_top_by_the_layered_hexagonal_structure": {"cell_A": [[9.986, 0.0, 0.0], [0.0, 11.53, 0.0], [0.0, 0.0, 9.584]], "fractional_positions": {"Ga": "0.0007 0.0018 0.9722; 0.1660 0.2512 0.9716; 0.0023 0.1674 0.2179; 0.1627 0.4174 0.2155; 0.9923 0.0015 0.4718; 0.1592 0.2516 0.4718; 0.9997 0.1680 0.7266; 0.1613 0.4172 0.7252; 0.9995 0.4999 0.9726; 0.1647 0.7505 0.9695; 0.0036 0.6666 0.2177; 0.1628 0.9155 0.2162; 0.9903 0.4990 0.4707; 0.1570 0.7516 0.4738; 0.9992 0.6648 0.7267; 0.1607 0.9163 0.7270; 0.3314 0.9995 0.9716; 0.5003 0.2446 0.9755; 0.3295 0.1688 0.2168; 0.5000 0.4091 0.2187; 0.5062 0.2471 0.4700; 0.3297 0.1625 0.7281; 0.3315 0.5016 0.9724; 0.4988 0.7519 0.9665; 0.3287 0.6724 0.2143; 0.4980 0.9223 0.2154; 0.5052 0.7533 0.4786; 0.3286 0.6735 0.7273; 0.5030 0.9171 0.7289; 0.6685 0.9990 0.9728; 0.8338 0.2482 0.9730; 0.6684 0.1645 0.2180; 0.8361 0.4091 0.2161; 0.6750 0.9994 0.4720; 0.8335 0.2484 0.4716; 0.6713 0.1587 0.7265; 0.8392 0.4151 0.7286; 0.6704 0.4986 0.9732; 0.8367 0.7520 0.9707; 0.8386 0.9217 0.2175; 0.6747 0.4973 0.4731; 0.8371 0.7520 0.4749; 0.6729 0.6714 0.7257; 0.8372 0.9171 0.7274", "Y": "0.3316 0.9993 0.4723; 0.5044 0.4124 0.7279; 0.3284 0.5048 0.4658; 0.6670 0.6673 0.2215", "N": "0.0020 0.0050 0.2125; 0.1650 0.2513 0.2139; 0.9986 0.1643 0.4786; 0.1435 0.4109 0.4619; 0.0000 0.0024 0.7315; 0.1670 0.2518 0.7294; 0.9996 0.1682 0.9658; 0.1671 0.4176 0.9797; 0.9963 0.5016 0.2123; 0.1643 0.7497 0.2130; 0.9983 0.6618 0.4783; 0.1428 0.9106 0.4661; 0.0003 0.4991 0.7311; 0.1618 0.7529 0.7304; 0.9987 0.6662 0.9660; 0.1662 0.9169 0.9771; 0.3302 0.0026 0.2198; 0.4984 0.2444 0.2150; 0.3313 0.1874 0.4726; 0.5177 0.4098 0.4725; 0.3289 0.9956 0.7244; 0.5022 0.2258 0.7295; 0.3309 0.1654 0.9721; 0.4983 0.4150 0.9733; 0.3349 0.5022 0.2184; 0.4827 0.7620 0.2142; 0.3315 0.6921 0.4748; 0.5217 0.9125 0.4798; 0.3168 0.5091 0.7211; 0.5018 0.7491 0.7307; 0.3325 0.6673 0.9678; 0.4989 0.9191 0.9643; 0.6676 0.9980 0.2122; 0.8367 0.2451 0.2257; 0.6692 0.1627 0.4647; 0.8331 0.4131 0.4718; 0.6719 0.9961 0.7328; 0.8313 0.2492 0.7190; 0.6694 0.1659 0.9798; 0.8355 0.4128 0.9728; 0.6679 0.4803 0.2124; 0.8528 0.7606 0.2281; 0.6685 0.6639 0.4751; 0.8341 0.9170 0.4724; 0.6875 0.5098 0.7331; 0.8373 0.7535 0.7175; 0.6690 0.6688 0.9715; 0.8355 0.9163 0.9726"}}, "run_times": ["one route's r²SCAN+rVV10 relaxations and elastic bands in our DFT code, with starts and steps from PET-MAD (96 atoms): 719 s on 8 vCPUs (Intel Xeon).", "a search for paths with PET-MAD, and its r²SCAN+rVV10 saddles in our DFT code, 2 runs (96 atoms): 2,009 to 4,413 s each on 16 vCPUs (Intel Xeon).", "r²SCAN+rVV10 single points in our DFT code, with a search for lower electronic states and Bader charges (96 atoms): 1,061 s on 8 vCPUs (AMD EPYC).", "the phases, bands and saddle relaxed again in r²SCAN, in our DFT code, with steps from PET-MAD (96 atoms): 1,068 s on 8 vCPUs (AMD EPYC).", "r²SCAN single points in our DFT code, with a search for lower electronic states (96 atoms): 202 s on 8 vCPUs (Intel Xeon).", "the phases, bands and saddle relaxed again in PBEsol, in our DFT code, with steps from PET-MAD (96 atoms): 728 s on 8 vCPUs (AMD EPYC).", "PBEsol single points in our DFT code, with a search for lower electronic states (96 atoms): 79 s on 8 vCPUs (Intel Xeon).", "the phases, bands and saddle relaxed again in LDA, in our DFT code, with steps from PET-MAD (96 atoms): 667 s on 8 vCPUs (AMD EPYC).", "LDA single points in our DFT code, with a search for lower electronic states (96 atoms): 65 s on 8 vCPUs (AMD EPYC).", "HSE06 single points in our DFT code, with a search for lower electronic states (96 atoms): 591 s on 16 vCPUs (AMD EPYC).", "r²SCAN+rVV10 single points in our DFT code, with a search for lower electronic states and Berry phases (96 atoms): 689 s on 8 vCPUs (AMD EPYC).", "r²SCAN single points in our DFT code, with a search for lower electronic states and Berry phases (96 atoms): 667 s on 8 vCPUs (Intel Xeon).", "PBEsol single points in our DFT code, with a search for lower electronic states and Berry phases (96 atoms): 124 s on 8 vCPUs (AMD EPYC).", "LDA single points in our DFT code, with a search for lower electronic states and Berry phases (96 atoms): 257 s on 8 vCPUs (Intel Xeon)."]}